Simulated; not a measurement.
{"formula": "Nb2MnSi2", "space_group": "P4/mbm", "property": "magnetic ground state among collinear orders", "method": {"name": "r²SCAN", "program": "dft", "known_error": "On metals of V to Ni other than oxides and halides in our tests, it told rightly whether a magnet has a net moment or is an antiferromagnet in 82 of 96, made strong magnets' net moments 14% too large on average, and gave moments to 13 of 22 that have no magnetic order. Its competing phases and elements may have used any of our builds. Put on one zero, their energies agreed within 0.13 meV per atom in nine of ten, but about one magnetic run in fifty ended in another state."}, "notes": ["The moments are spins alone, and a site's is that within a sphere whose radius is about 0.4 of its atom's shortest bond.", "Plain r²SCAN's moments in the antiferromagnetic metals that we tested were about right where the measured ones are large, but 1 to 2 μB too high where those are about 2 μB or less. Plain r²SCAN also gives moments, small or large, to many metals that have no magnetic order."], "caution": "Some of these results are doubtful; see the notes after them.", "structure": {"cell": {"a": 6.49, "c": 3.558}, "sites": [["Nb", "4g", 0.1722, 0.6722, 0], ["Mn", "2b", 0, 0, 0.5], ["Si", "4h", 0.3707, 0.8707, 0.5]], "relaxed_in": "r²SCAN", "starting_structure": "a calculated one from the Alexandria database"}, "values": {"magnetic_order": "antiferromagnetic", "kind_of_order_is_decided_in_this_method": true, "net_moment_μB_per_formula_unit": 0.0, "site_moments_μB": {"Nb": [0.14, -0.14, 0.0], "Mn": [3.29, -3.29]}, "list_of_orders": [{"order": "the ground state's order (spins opposed in half of the Mn–Mn pairs at 3.56 Å, none at 4.59 Å and none at 6.50 Å)", "energy_meV_per_magnetic_atom": -25}, {"order": "spins opposed in all of the Mn–Mn pairs at 3.56 Å, all at 4.59 Å and none at 6.50 Å", "energy_meV_per_magnetic_atom": -17.4}, {"order": "spins opposed in none of the Mn–Mn pairs at 3.56 Å, half at 4.59 Å and half at 6.50 Å", "energy_meV_per_magnetic_atom": -1.0}, {"order": "parallel spins", "energy_meV_per_magnetic_atom": 0}]}, "ground_state": {"method": "r²SCAN", "program": "dft", "energy_above_hull_meV_per_atom": 12}, "notes_on_the_results": {"notes": ["By their coarse meshes of k-points, the list's energies can be several meV off.", "Spins are opposed in half of the Mn–Mn pairs at 3.56 Å and in none at 4.59 Å. The spins form (001) layers 3.6 Å apart, two up and two down.", "This is the lowest state found from ten collinear starts. The list's distances and energies, per Mn, are from rougher runs with fewer k-points, on the structure relaxed from parallel spins. With the two compared states relaxed and with the full k-points, this state lies 24 meV per Mn below parallel spins. The list leaves out further states, from +3.9 up.", "In its magnetic order, a distortion shifts atoms by up to 0.02 Å, which is averaged out in the structure that is given."]}}